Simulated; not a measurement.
{"material": "amorphous Ge₄₉Sb₁₂Se₃₉", "nominal_atomic_percent": {"Ge": 49.0, "Sb": 12.0, "Se": 39.0}, "how_its_cells_were_made": "A learned potential (a NEP) cooled 6 melts of about 100 atoms (starting temperature 1200 K) at 0.7 K/ps, under 0.3 GPa, and another, PET-MAD, annealed them. VASP, in r²SCAN+rVV10 without spin, then relaxed each glass's atoms and volume at 0 K. The melts were cooled under a load, which was chosen to bring six trial glasses near their measured densities. So fast a quench leaves more disorder than a real glass has, and the composition may really crystallise or unmix.", "cell": "Number 5 of 6. One cell's values scatter about the glass's.", "atoms_in_the_cell": {"Ge": 49, "Sb": 12, "Se": 39}, "structure": {"method": "A learned potential's quench, last relaxed in r²SCAN+rVV10 by our DFT code.", "cubic_cell_side_angstrom": 13.861, "positions_angstrom": {"Ge": [[10.93, 13.26, 6.43], [3.97, 10.81, 8.92], [9.65, 7.33, 12.28], [4.2, 8.81, 7.57], [1.84, 8.91, 11.68], [0.61, 13.57, 0.98], [4.35, 8.85, 5.12], [6.44, 13.22, 7.11], [0.04, 0.54, 8.66], [5.81, 6.9, 4.72], [3.17, 2.64, 2.22], [5.55, 5.92, 2.5], [8.79, 10.74, 1.52], [5.95, 4.96, 6.22], [3.58, 7.08, 11.12], [2.64, 0.61, 7.69], [11.12, 4.08, 1.4], [5.66, 11.66, 10.66], [12.34, 0.86, 2.04], [3.91, 4.0, 13.24], [8.14, 2.06, 4.12], [0.03, 2.96, 6.2], [11.11, 12.27, 10.02], [4.65, 2.88, 6.07], [8.83, 6.97, 0.7], [4.94, 0.47, 13.74], [12.24, 4.37, 12.98], [12.11, 4.25, 4.95], [13.1, 10.27, 0.92], [10.46, 1.37, 12.46], [7.5, 8.65, 1.93], [5.74, 0.22, 9.45], [1.86, 11.02, 10.25], [6.26, 5.76, 8.51], [11.36, 7.53, 5.43], [10.99, 9.61, 2.14], [7.83, 10.5, 11.01], [2.46, 10.12, 2.3], [9.4, 2.83, 7.61], [9.35, 10.89, 12.94], [1.37, 8.98, 0.29], [13.53, 9.95, 6.7], [4.07, 6.73, 8.74], [7.74, 8.03, 10.92], [0.43, 5.83, 12.66], [2.29, 2.09, 5.72], [5.49, 11.06, 4.64], [0.62, 6.33, 7.3], [10.87, 12.77, 12.42]], "Sb": [[3.88, 12.26, 6.65], [3.14, 12.32, 13.57], [7.73, 4.66, 1.45], [8.24, 7.48, 8.38], [9.54, 5.68, 3.72], [6.01, 6.38, 12.24], [13.4, 4.2, 8.63], [8.11, 8.15, 4.49], [8.44, 11.75, 5.85], [8.69, 12.93, 3.22], [13.51, 11.66, 8.92], [7.64, 2.01, 12.24]], "Se": [[4.41, 2.27, 8.4], [5.37, 1.85, 1.77], [4.87, 10.55, 12.67], [13.73, 7.59, 11.18], [2.32, 13.18, 11.28], [13.54, 0.53, 6.19], [13.64, 6.3, 4.99], [3.51, 4.77, 3.21], [0.46, 11.6, 2.66], [7.16, 13.53, 13.4], [11.02, 0.49, 8.77], [7.98, 0.95, 9.96], [11.31, 12.91, 3.33], [1.26, 6.66, 0.88], [11.51, 9.8, 4.42], [10.27, 1.71, 1.06], [6.09, 1.01, 5.27], [13.05, 3.18, 2.7], [9.31, 10.98, 9.14], [2.38, 4.93, 11.38], [11.06, 4.75, 7.69], [2.22, 8.57, 4.07], [13.15, 12.08, 13.1], [10.24, 1.67, 5.51], [11.06, 7.19, 1.75], [4.73, 1.99, 11.89], [2.11, 1.0, 3.57], [2.79, 5.24, 7.39], [1.35, 8.52, 7.92], [1.94, 2.74, 0.23], [10.59, 5.31, 11.44], [11.12, 9.26, 12.45], [4.34, 11.56, 2.53], [11.69, 8.55, 7.58], [6.7, 9.39, 7.56], [5.24, 8.05, 1.26], [12.66, 2.23, 11.93], [6.56, 4.49, 10.49], [8.18, 4.2, 5.65]]}}, "density": {"method": "The volume that VASP's r²SCAN+rVV10 gave after the learned potential's quench.", "known_error": "It was about 4% under the measured density in 32 chalcogenide glasses and films.", "g_per_cm3": 5.05}, "thermal_conductivity": {"method": "Calculated by the harmonic theory of Allen and Feldman, in r²SCAN+rVV10 without spin, by our plane-wave PAW DFT code. That relaxed the cell's atoms again at its volume, to 0.003 eV/Å, and found its force constants by perturbation theory, at 300 eV and Γ. They were interpolated to 4×4×4 wavevectors. The long-ranged forces of the Born charges are left out in this cell, where the filled and empty levels at that k-point, which may be a defect's, lie within 0.5 eV, and the levels there are smeared by 0.05 eV. A mode's diffusivity sums its couplings to the others by the heat flux, and we gave that sum's delta function a Gaussian's standard deviation of 0.42 meV, which is four spacings of the lower half of the modes. The modes have Bose–Einstein statistics, and the structure is frozen at every temperature. Anharmonicity, the long free paths of sound waves, any electrons' heat and a film's interfaces are left out.", "known_error": "It usually reads low, and it failed its check on changes. For about 35 chalcogenide glasses and films at room temperature, it gave a median of about 0.75 of the measured value, and 0.6 to 1.15 for eight in ten. Most bulk selenides read about 0.7, as did Ge₂Sb₂Te₅, the best-measured film, while one laboratory's films and two Te-rich glasses mostly read high. It followed the changes among bulk Ge–Ga–Se glasses, but among like tellurides it did worse than assuming none. Other temperatures are unchecked, and many such glasses soften or crystallise below 600 K.", "at_300_k_w_per_m_k": 0.206, "along_x_y_and_z_at_300_k_w_per_m_k": [0.219, 0.202, 0.198], "by_temperature_w_per_m_k": {"100 K": 0.184, "150 K": 0.197, "200 K": 0.202, "250 K": 0.205, "300 K": 0.206, "400 K": 0.208, "500 K": 0.209, "600 K": 0.209}}, "run_times": ["r²SCAN+rVV10 relaxation, perturbation theory and Allen–Feldman sums in our DFT code (100 atoms): 878 s on 16 vCPUs (AMD EPYC)."]}